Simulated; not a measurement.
{"material": "amorphous SiO₂/largely crystalline HfO₂ with an oxide layer of 50% Al and 50% Mg, at 3.6×10¹⁴ cations/cm²", "family": "thinner and thicker dipole layers between amorphous silica and largely crystalline hafnia", "design": {"dopant": "Mg", "codopant": "Al", "share": 50, "cations": 4}, "added_cations_1e14_per_cm2": {"Al": 1.81, "Mg": 1.81}, "method": "Learned potentials made this structure. NEP89 quenched the two films, and PET-MAD relaxed them, and then, with every mass set to 25 u, melted the middle of the stack at 5000 K, held it at 3200 K for 4.5 ps, cooled it to 1400 K in 9 ps and then to 100 K, and relaxed it. r²SCAN at 500 eV (PAW, Γ point, dipole correction) then relaxed it for up to 12 steps, towards 0.12 eV/Å. Atoms tagged 0 stayed where the potentials put them, and those tagged 2 moved as one body. The undoped stacks' and crystalline oxides' values were calculated beforehand in the DFT code, with the same PAW files. A threshold shift is the vacuum step of a blank, which is the same stack with a layer of HfO₂, less this stack's. The blank's layer has as many cations as this one. What HSE06 adds to the blank is taken from a blank with eight. No cell was tested for whether bonds still join the silica to the hafnia.", "check_against_measurements": "At this dose the method failed its check. With La, Al and Y, mean shifts from the blank were 0.165 V off, where predicting no shift gives 0.166, though the three came out in the measured order. From the stack with no layer, which wasn't the check's zero, they were 0.05 V off. The measured values were interpolated or scaled from other doses, and the other elements and quantities are unchecked at this one. Measured with Al alone, in other stacks: +40 mV for each 10¹⁴/cm² (Suarez-Segovia et al., IEEE Electron Device Letters), and +0.12 V for 0.56 nm of its oxide (Zheng et al., IEEE Transactions on Electron Devices, 2022). Measured with Mg alone, in other stacks: −0.2 V (Ritzenthaler et al., ICICDT 2015) and −0.5 V (Sato et al., VLSI Symposium 2008), both at unknown doses.", "limits": "There is no silicon channel, gate metal or fixed charge, and the layer was put at the interface by hand. The potentials have no explicit long-range electrostatics. PET-MAD's energies favour large dipoles more than r²SCAN's do, so it probably exaggerates differences between layers. The slab's free faces can set its gap. The melt's height is fixed by an assumed volume for each oxide, which the added thickness mostly repeats.", "note": "This is one small glass. Its step scatters from glass to glass by 0.6 to 1.2 V, depending on the layer, so only the mean of many is a prediction. A state's shares are as the DFT code divides it among the atoms, and another division would give other shares.", "zero_of_the_shifts": "The blank only adds HfO₂ to HfO₂, which should shift nothing, yet its vacuum step lies 0.21 ± 0.05 V from that of the stack with no layer, for an unknown cause. So the zero of these shifts is unsure by about that much, and those from the blank were mostly more negative than the measured ones. This layer's mean shift is negative from the blank and positive from the stack with no layer, so the calculation doesn't show which way it moves a threshold.", "threshold_shift_of_all_cells_V": {"mean": -0.054, "standard_error": 0.075, "cells": 126, "mean_from_the_stack_with_no_layer": 0.156}, "r2SCAN": {"vacuum_step_hafnia_less_silica_eV": -2.22, "slab_gap_eV": 3.529, "highest_filled_state_shares": {"O": 0.95, "Si": 0.03, "Hf": 0.01, "Mg": 0.02, "Al": 0.0}, "lowest_empty_state_shares": {"O": 0.38, "Si": 0.0, "Hf": 0.61, "Mg": 0.01, "Al": 0.0}, "threshold_shift_V": 1.303, "largest_force_left_eV_per_angstrom": 0.767, "dopants": {"Al": {"effective_coordination_number": 4.29, "oxygen_bond_angstrom": 1.846, "share_of_its_oxygens_on_Si": 0.38, "share_of_its_oxygens_on_Hf": 0.88}, "Mg": {"effective_coordination_number": 4.0, "oxygen_bond_angstrom": 1.978, "share_of_its_oxygens_on_Si": 0.56, "share_of_its_oxygens_on_Hf": 0.89}}, "Si_O_Si_bridges": 41, "oxygens_on_one_Si": 14, "O_O_bonds": 0}, "structure_from_the_learned_potentials": {"cell_angstrom": [10.5, 10.5, 27.0], "elements": "O Si O O O O O O Si Si O O O Si O O O Si O O Si O O O Si Si O Si Si Si Si O O O O O O Si Si O Si O Si O O O O O Si Si O O O Si O O O Si O O Si O Si O O Si Si O O O O O Hf O O O Hf O O O O O O O O O Hf O Hf O O O O O O O Hf O O O O O Hf O Hf O O O Hf O Hf Hf Hf O O O Hf O Hf Hf O O O Hf Hf O Hf O Hf O O Hf O O O Hf O Hf Hf Hf O Hf O O Mg Al O Al O O Mg O O", "tags": "110000110001111101010001101100011000100010010101110001001001010101101000212111222211222212122122111221111212222212121111211221222122111112122111111111111", "positions_angstrom": [[0.9, 4.395, 11.864], [0.691, 1.258, 9.17], [7.84, 9.416, 5.535], [8.157, 5.403, 7.324], [1.144, 0.239, 5.781], [3.814, 4.537, 5.522], [5.69, 8.948, 10.349], [6.576, 0.925, 9.658], [5.002, 1.686, 6.057], [2.759, 5.348, 6.484], [5.724, 2.92, 5.311], [5.005, 1.994, 13.968], [4.106, 0.164, 9.291], [3.135, 0.445, 10.56], [8.978, 3.614, 12.108], [4.135, 7.427, 12.052], [7.448, 3.324, 8.832], [10.158, 3.805, 10.983], [1.737, 1.59, 7.903], [3.731, 9.967, 11.79], [8.158, 5.497, 5.696], [0.932, 2.723, 5.583], [3.029, 6.828, 5.903], [9.467, 4.714, 9.751], [7.544, 9.682, 13.163], [9.995, 9.21, 8.587], [9.834, 8.39, 9.969], [5.793, 2.916, 15.083], [6.322, 9.556, 6.101], [4.019, 7.942, 6.519], [8.679, 4.283, 8.374], [5.366, 5.621, 9.841], [7.568, 0.726, 13.402], [1.177, 5.092, 6.383], [6.14, 9.698, 7.718], [0.122, 8.522, 5.538], [8.297, 8.874, 14.392], [4.744, 5.787, 8.381], [5.435, 4.437, 5.766], [9.903, 0.354, 8.636], [4.32, 6.001, 12.824], [5.652, 0.36, 5.44], [0.051, 3.935, 6.161], [6.505, 3.909, 11.645], [9.838, 3.474, 7.556], [4.968, 3.062, 9.786], [8.956, 8.503, 7.574], [1.603, 0.246, 10.093], [9.216, 8.018, 11.426], [6.164, 2.344, 8.949], [4.578, 7.365, 7.955], [5.369, 8.294, 5.687], [9.338, 4.465, 5.207], [4.935, 8.813, 11.807], [8.583, 6.984, 5.296], [2.973, 9.179, 6.428], [0.169, 2.458, 10.139], [1.333, 9.26, 6.385], [5.412, 1.902, 7.602], [4.009, 4.733, 11.81], [9.041, 8.372, 5.952], [3.134, 1.793, 11.457], [1.845, 1.586, 6.284], [5.967, 9.139, 13.001], [5.596, 4.886, 7.328], [5.2, 4.288, 10.803], [5.661, 10.125, 9.219], [3.397, 1.702, 5.874], [8.274, 9.288, 11.764], [3.217, 5.222, 8.067], [0.969, 8.95, 7.942], [6.674, 5.241, 5.067], [6.48, 7.814, 21.507], [2.194, 2.879, 14.161], [10.436, 6.075, 21.88], [1.292, 6.264, 17.656], [8.109, 5.686, 16.548], [6.137, 1.988, 16.406], [2.378, 9.571, 21.927], [5.183, 9.563, 21.876], [2.697, 4.316, 20.103], [10.477, 4.327, 19.917], [2.489, 10.267, 14.322], [4.16, 2.586, 18.353], [2.379, 6.066, 21.921], [7.953, 0.817, 20.116], [6.479, 0.814, 21.503], [7.625, 9.568, 21.933], [9.998, 7.393, 14.416], [10.484, 0.818, 19.92], [5.825, 5.995, 13.346], [10.429, 2.578, 21.871], [2.703, 0.816, 20.112], [10.38, 7.913, 12.568], [5.234, 7.808, 19.918], [7.955, 7.821, 20.122], [2.522, 9.687, 16.208], [4.159, 6.066, 18.149], [1.987, 4.032, 16.709], [5.226, 4.313, 19.911], [2.373, 2.57, 21.922], [3.852, 9.634, 18.18], [5.059, 0.838, 17.634], [6.183, 9.689, 17.216], [0.213, 4.363, 17.792], [10.485, 7.832, 19.927], [9.145, 9.615, 18.152], [7.949, 4.322, 20.11], [3.817, 6.065, 20.394], [7.62, 2.568, 21.922], [9.067, 6.071, 20.406], [1.229, 4.32, 21.5], [2.304, 6.239, 15.891], [5.232, 0.81, 19.915], [0.92, 1.321, 16.344], [5.182, 6.059, 21.872], [5.064, 7.942, 17.676], [9.199, 7.583, 16.379], [0.05, 7.867, 17.792], [7.606, 5.248, 12.846], [5.178, 2.566, 21.869], [8.518, 6.013, 14.475], [1.122, 8.004, 15.703], [1.235, 7.821, 21.51], [1.23, 0.82, 21.505], [3.62, 7.892, 16.176], [3.818, 9.567, 20.399], [7.625, 6.064, 21.931], [9.063, 2.571, 20.397], [6.905, 4.502, 17.536], [10.435, 9.579, 21.891], [3.813, 2.567, 20.392], [9.304, 6.023, 18.313], [4.715, 4.001, 15.729], [6.586, 7.147, 16.723], [3.3, 1.299, 13.37], [0.82, 5.705, 14.555], [6.475, 4.315, 21.499], [10.361, 0.707, 17.877], [9.071, 9.571, 20.411], [2.704, 7.819, 20.115], [5.024, 4.289, 17.701], [9.572, 4.364, 16.302], [7.05, 3.595, 14.31], [7.507, 2.412, 12.691], [1.679, 4.544, 13.415], [3.472, 1.092, 16.325], [2.23, 2.446, 15.955], [8.342, 6.648, 11.632], [3.126, 5.683, 13.906], [7.657, 8.838, 16.288], [9.699, 2.554, 18.312], [1.192, 9.584, 17.78]]}, "structure_after_r2SCAN": {"cell_angstrom": [10.5, 10.5, 27.0], "elements": "O Si O O O O O O Si Si O O O Si O O O Si O O Si O O O Si Si O Si Si Si Si O O O O O O Si Si O Si O Si O O O O O Si Si O O O Si O O O Si O O Si O Si O O Si Si O O O O O Hf O O O Hf O O O O O O O O O Hf O Hf O O O O O O O Hf O O O O O Hf O Hf O O O Hf O Hf Hf Hf O O O Hf O Hf Hf O O O Hf Hf O Hf O Hf O O Hf O O O Hf O Hf Hf Hf O Hf O O Mg Al O Al O O Mg O O", "tags": "110000110001111101010001101100011000100010010101110001001001010101101000212111222211222212122122111221111212222212121111211221222122111112122111111111111", "positions_angstrom": [[0.969, 4.482, 11.757], [0.691, 1.257, 9.155], [7.84, 9.416, 5.535], [8.157, 5.403, 7.324], [1.144, 0.239, 5.781], [3.814, 4.537, 5.522], [5.698, 8.983, 10.307], [6.539, 0.96, 9.678], [5.002, 1.686, 6.057], [2.759, 5.348, 6.484], [5.724, 2.92, 5.311], [5.096, 2.03, 13.641], [4.088, 0.177, 9.229], [3.125, 0.484, 10.492], [9.049, 3.669, 12.049], [4.153, 7.527, 12.001], [7.448, 3.324, 8.832], [10.22, 3.853, 10.919], [1.737, 1.59, 7.903], [3.771, 10.074, 11.734], [8.158, 5.497, 5.696], [0.932, 2.723, 5.583], [3.029, 6.828, 5.903], [9.484, 4.747, 9.718], [7.58, 9.792, 13.032], [9.995, 9.21, 8.587], [9.879, 8.365, 9.92], [5.871, 2.87, 14.832], [6.322, 9.556, 6.101], [4.019, 7.942, 6.519], [8.679, 4.283, 8.374], [5.394, 5.667, 9.827], [7.644, 0.832, 13.292], [1.177, 5.092, 6.383], [6.14, 9.698, 7.718], [0.122, 8.522, 5.538], [8.361, 9.015, 14.245], [4.744, 5.787, 8.381], [5.435, 4.437, 5.766], [9.903, 0.354, 8.636], [4.399, 6.094, 12.729], [5.652, 0.36, 5.44], [0.051, 3.935, 6.161], [6.556, 3.944, 11.53], [9.838, 3.474, 7.556], [4.945, 3.11, 9.739], [8.956, 8.503, 7.574], [1.587, 0.233, 10.08], [9.212, 8.087, 11.347], [6.148, 2.369, 8.937], [4.578, 7.365, 7.955], [5.369, 8.294, 5.687], [9.338, 4.465, 5.207], [4.957, 8.911, 11.758], [8.583, 6.984, 5.296], [2.973, 9.179, 6.428], [0.189, 2.477, 10.112], [1.333, 9.26, 6.385], [5.412, 1.902, 7.602], [4.047, 4.795, 11.767], [9.041, 8.372, 5.952], [3.086, 1.888, 11.307], [1.845, 1.586, 6.284], [6.001, 9.244, 12.938], [5.596, 4.886, 7.328], [5.222, 4.323, 10.75], [5.648, 10.159, 9.189], [3.397, 1.702, 5.874], [8.254, 9.362, 11.62], [3.217, 5.222, 8.067], [0.969, 8.95, 7.942], [6.674, 5.241, 5.067], [6.464, 8.073, 21.163], [2.279, 3.115, 14.095], [10.421, 6.334, 21.536], [1.234, 6.506, 17.402], [8.179, 5.825, 16.363], [6.3, 1.927, 16.09], [2.362, 9.831, 21.583], [5.167, 9.822, 21.532], [2.681, 4.575, 19.759], [10.462, 4.586, 19.573], [2.381, 10.498, 14.106], [4.117, 2.803, 17.976], [2.363, 6.325, 21.577], [7.937, 1.076, 19.772], [6.463, 1.074, 21.159], [7.609, 9.827, 21.589], [10.053, 7.527, 14.253], [10.468, 1.078, 19.576], [5.916, 6.063, 13.192], [10.413, 2.838, 21.527], [2.687, 1.076, 19.768], [10.414, 8.069, 12.438], [5.218, 8.068, 19.574], [7.94, 8.08, 19.778], [2.626, 9.845, 15.887], [4.146, 6.384, 17.862], [2.446, 4.602, 16.49], [5.21, 4.572, 19.566], [2.357, 2.83, 21.578], [3.859, 9.838, 17.856], [5.114, 1.007, 17.375], [6.265, 9.88, 17.076], [0.41, 4.433, 17.44], [10.47, 8.092, 19.583], [9.204, 9.91, 17.85], [7.934, 4.582, 19.766], [3.801, 6.325, 20.05], [7.604, 2.827, 21.578], [9.052, 6.33, 20.062], [1.213, 4.579, 21.156], [2.389, 6.517, 15.685], [5.216, 1.069, 19.571], [1.254, 2.428, 16.826], [5.166, 6.318, 21.528], [5.152, 8.168, 17.388], [9.279, 7.776, 16.173], [0.141, 8.182, 17.485], [7.696, 5.28, 12.721], [5.162, 2.826, 21.525], [8.574, 6.153, 14.31], [1.197, 8.251, 15.481], [1.219, 8.08, 21.166], [1.214, 1.079, 21.161], [3.77, 8.106, 15.826], [3.803, 9.826, 20.055], [7.609, 6.323, 21.587], [9.047, 2.831, 20.053], [6.779, 4.636, 17.076], [10.419, 9.838, 21.547], [3.798, 2.826, 20.048], [9.248, 6.195, 18.044], [4.615, 3.756, 15.508], [6.716, 7.354, 16.568], [3.254, 1.527, 13.231], [0.9, 5.919, 14.345], [6.459, 4.575, 21.154], [10.369, 1.13, 17.578], [9.056, 9.831, 20.067], [2.688, 8.078, 19.771], [4.917, 4.575, 17.398], [9.73, 4.58, 16.014], [7.085, 3.662, 14.139], [7.524, 2.463, 12.489], [1.75, 4.703, 13.299], [3.553, 1.236, 15.999], [2.787, 2.944, 15.911], [8.383, 6.703, 11.528], [3.238, 5.808, 13.838], [7.78, 9.067, 16.159], [9.444, 2.804, 17.996], [1.186, 10.032, 17.298]]}, "run_times": ["melt and quench of 2 cells with the learned potential PET-MAD, 64 runs (153 atoms): 1,910 to 5,342 s each on 4 vCPUs (AMD EPYC, Intel Xeon).", "r²SCAN relaxation, 128 runs (153 atoms): 105 to 599 s each on 16 vCPUs (AMD EPYC, Intel Xeon).", "HSE06 single point, 3 runs (153 atoms): 315 to 392 s each on 16 vCPUs (AMD EPYC)."]}